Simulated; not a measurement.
{"formula": "La5AuGe2", "space_group": "I4/mcm", "property": "Bader charges", "method": {"name": "r²SCAN, with Bader's analysis of the density", "program": "our DFT code", "known_error": "In our tests on over 100 crystals, our DFT code's and VASP's mean charges of an element differed by 0.01 e in the median, and by about 0.3 e at most, in perchlorates, where our DFT code's match a calculation with all the electrons."}, "notes": ["Sites are numbered by element in the order of the structure's list, and are given only where an element's atoms differ by 0.05 e or more.", "A Bader charge is not an oxidation state: in a salt it's usually smaller, and in an alloy it also counts how the atoms share the space.", "Our own script averages the atoms' charges, and gives any maximum of the density on a bond between two like atoms of a non-metal or metalloid to those atoms.", "Electrons between the atoms, as in an electride, count as an atom's unless the density has a maximum there.", "The values leave out spin–orbit coupling."], "caution": "The crystal's structure or ground state is in some doubt; see the notes after the results.", "structure": {"cell": {"a": 8.581, "c": 12.42}, "sites": [["La", "4c", 0, 0, 0], ["La", "16l", 0.1618, 0.6618, 0.1519], ["Au", "4a", 0, 0, 0.25], ["Ge", "8h", 0.3574, 0.8574, 0]], "relaxed_in": "r²SCAN", "starting_structure": "a calculated one from the Alexandria database"}, "values": {"mean_charges_e": {"La": 1.09, "Au": -1.98, "Ge": -1.74}, "charges_of_unlike_sites_e": {"La1": 1.27, "La2": 1.05}, "mean_basin_volumes_Å3": {"La": 25.8, "Au": 36.2, "Ge": 31.8}}, "ground_state": {"method": "r²SCAN", "program": "our DFT code", "energy_above_hull_meV_per_atom": 63, "magnetic_order": "ferromagnetic", "kind_of_order_is_decided_in_this_method": false}, "notes_on_the_results": {"notes": ["The remaining notes are on the crystal's structure and ground state.", "The crystal's relaxation moved far from the starting structure.", "DFT often gives a metal weak moments that the real one lacks, so this one's may not be real."]}, "run_times": {"this_property": ["Our DFT code, r²SCAN single point with Bader charges (16 atoms, 200 k-points, spin-polarised): 63 s on 16 vCPUs (Intel Xeon)."]}}